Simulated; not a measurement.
{"formula": "KCr(CO3)2", "space_group": "R-3", "property": "Bader charges", "method": {"name": "r²SCAN+U (U = 1 eV on Cr), with Bader's analysis of the density", "program": "our DFT code", "known_error": "In our tests on over 100 crystals, our DFT code's and VASP's mean charges of an element differed by 0.01 e in the median, and by about 0.3 e at most, in perchlorates, where our DFT code's match a calculation with all the electrons."}, "notes": ["A Bader charge is not an oxidation state: in a salt it's usually smaller, and in an alloy it also counts how the atoms share the space.", "Our own script averages the atoms' charges, and gives any maximum of the density on a bond between two like atoms of a non-metal or metalloid to those atoms.", "The remaining notes are on the crystal's structure and ground state.", "In our tests on oxides, the gap in r²SCAN with a U missed measured ones by 0.5 eV on average, and was about as often too wide as too narrow.", "r²SCAN+U can choose the wrong magnetic order, or give one to a crystal that really has none."], "caution": "The crystal's structure or ground state is in some doubt; see the notes after the results.", "structure": {"cell": {"a": 4.78, "c": 18.161}, "sites": [["K", "3a", 0, 0, 0], ["Cr", "3b", 0, 0, 0.5], ["C", "6c", 0, 0, 0.2272], ["O", "18f", 0.0442, 0.4252, 0.896]], "relaxed_in": "r²SCAN+U (U = 1 eV on Cr)", "starting_structure": "a calculated one, made by putting other elements into a structure from the Materials Project or the Crystallography Open Database and relaxing it with the learned potential PET-OMat"}, "values": {"mean_charges_e": {"K": 0.89, "Cr": 1.98, "C": 2.38, "O": -1.27}, "mean_basin_volumes_Å3": {"K": 19.4, "Cr": 7.8, "C": 3.2, "O": 14.3}}, "ground_state": {"method": "r²SCAN+U", "program": "our DFT code", "energy_above_hull_meV_per_atom": 0, "magnetic_order": "ferromagnetic", "kind_of_order_is_decided_in_this_method": false}, "notes_on_the_results": {"notes": ["The remaining notes are on the crystal's structure and ground state.", "The magnetic order is undecided, since the lowest states are too close to rank with confidence."]}, "run_times": {"this_property": ["Our DFT code, r²SCAN+U single point with Bader charges (10 atoms, 400 k-points, spin-polarised): 9 s on 16 vCPUs (AMD EPYC)."]}}